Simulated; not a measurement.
{"formula": "Ti2Fe3Ge", "space_group": "R-3m", "property": "magnetocrystalline anisotropy and orbital moments", "method": {"name": "r²SCAN with spin–orbit coupling, in the projected form, by second variation, summed by tetrahedra, without the spins' canting", "program": "dft", "known_error": "On 20 ferromagnetic metals in our tests, given their measured structures and orders, it had the measured easy direction for 16 and the anisotropy constant within a factor of two for 10, but another order can reverse its sign. r²SCAN has no unique form for spins that can tilt. On 60 random magnets with small cells, in the DFT code but with smearing, older PAW data and coarser k-meshes, the spin–orbit part in its multicollinear form, which we trust less, differed from the projected form's by a median of 21%, and had the other sign for 6."}, "notes": ["The anisotropy is for 0 K, and includes the dipolar energy. We haven't tested the orbital moments against measurements.", "The remaining notes are on the crystal's structure and ground state.", "r²SCAN puts the magnetic metals Cr, Fe and Co too low in energy beside many of their compounds, so one that has been made can seem unstable, most of all where that element is among its competing phases.", "r²SCAN can give a metal moments that are too large, or that the real one lacks, and can choose the wrong order."], "caution": "The crystal's structure or ground state is in some doubt; see the notes after the results.", "structure": {"cell": {"a": 4.814, "c": 12.059}, "sites": [["Ti", "6c", 0, 0, 0.3775], ["Fe", "9d", 0.5, 0, 0.5], ["Ge", "3a", 0, 0, 0]], "relaxed_in": "r²SCAN", "starting_structure": "a calculated one from the Alexandria database"}, "values": {"anisotropy_constant_MJ_per_m3": -0.4, "anisotropy_energy_meV_per_magnetic_atom": -0.067, "easy_plane_at_right_angles_to": "c", "direction_is_clear_of_the_k_point_error": true, "field_that_turns_it_out_of_the_plane_T": 1.7, "spin_magnetisation_T": 0.6, "orbital_moments_μB": {"spins along c": {"Ti": -0.02, "Fe": 0.047}, "spins along a": {"Ti": -0.027, "Fe": 0.051}}}, "ground_state": {"method": "r²SCAN", "program": "dft", "energy_above_hull_meV_per_atom": 25, "magnetic_order": "ferrimagnetic"}, "notes_on_the_results": {"notes": ["Spin–orbit coupling is added to the collinear state by second variation. In r²SCAN the spin moments within atomic spheres are Ti −0.94, Fe 2.29 μB. The magnetic atoms are taken to be those of Fe.", "The spins lie in the plane at right angles to c. Along c they cost 0.067 meV per magnetic atom more, so K = −0.40 MJ/m³, to within about 0.01 from the k-points and how they are summed.", "In meV per magnetic atom, the energy along a less that along c is made of −0.009 from spin–orbit coupling in second variation with smearing, −0.003 from removing the smearing and −0.056 from the dipolar fields between the atoms (without a sample's shape). Half the change in each element's spin–orbit energy is Ti −0.018, Fe +0.015, Ge −0.007. That splits what two elements cause together equally between them, and would add up to the first part if second order were exact.", "Orbital moments are means over a site's atoms, projected on orthogonalised (Löwdin) atomic orbitals, in second variation, and positive where parallel to the atom's spin.", "As a magnet it has no easy axis, and so no magnetic hardness.", "The dipolar part is summed over the spin density of the run without spin–orbit coupling. It leaves out each atom's field on itself, taking an atom to be all the points that lie nearest to it. With touching spheres as the atoms, it would be −0.054 meV per magnetic atom, in place of −0.056.", "In its projected form, r²SCAN sees the spin density only along the direction that is being tested, so a tilt of the spins away from that direction has no exchange field. Symmetry lets the spins cant when they lie along some of these directions. The projected form leaves out the energy of that canting, which can exceed the whole anisotropy, and reverse its sign.", "The finest k-mesh has 4,096 points. The directions' energies are summed on it by tetrahedra, which have no smearing but converge more slowly with the k-mesh. The density, the spin and orbital moments and the elements' shares have a Gaussian smearing of 0.1 eV. The PAW data and the cutoff, of 561 eV, are the defaults of the DFT code.", "The remaining notes are on the crystal's structure and ground state.", "The crystal lies 25 meV per atom above another structure of this formula, one built by analogy with a form of Zr₂Fe₃Ge, in space group P6_3/mmc."]}, "run_times": {"this_property": ["r²SCAN single point (6 atoms, 8×8×8 k-mesh, spin-polarised): 18 s on 4 vCPUs (Intel Xeon).", "NumPy and SciPy, dipolar sum over the spin density: 3 s on 4 vCPUs (Intel Xeon).", "r²SCAN single point with force-theorem magnetic anisotropy, continued from the converged state (6 atoms, 8×8×8 k-mesh, 16×16×16 k-mesh for the non-self-consistent bands, spin-polarised): 2.4 min on 4 vCPUs (Intel Xeon).", "Together these used 11 vCPU-minutes."]}}